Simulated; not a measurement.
{"formula": "RaCdAs2O7", "space_group": "P-1", "property": "relaxed structure and formation energy", "method": {"name": "r²SCAN", "program": "dft", "known_error": "On oxides and halides in our tests, it missed measured formation enthalpies by 0.07 eV per atom and volumes by 1% on average."}, "notes": ["A learned potential took the relaxation's first steps, and DFT finished it. No distortion of lower symmetry was looked for, except any that an order of spins or orbitals brings, so the crystal may be unstable against one.", "The values with spin–orbit coupling rest on a further run, with no atom moved. All the others leave it out.", "The hull is built from a list of measured and predicted phases of these elements, in the same method. Most of those were relaxed by a learned potential and then loosely by DFT, which in a few left the potential's cell as it was.", "A label such as As1 counts that element's sites, in the structure's order.", "The formation energy is relative to bcc Ra, hcp Cd, black As (not its usual form) and O₂ molecules.", "Our list of phases has no other structure of this formula, so none was compared.", "Nearly all the compounds of Ra from which the hull is built are copies of like elements' compounds, so a missing competing phase is likelier than usual.", "Radium has no stable isotope, so this crystal is radioactive.", "The gap in r²SCAN is typically 20 to 30% too narrow, by our tests."], "values": {"formation_energy_eV_per_atom": -1.846, "energy_above_hull_meV_per_atom": 0, "cohesive_energy_eV_per_atom": 4.41, "band_gap_eV": 3.38, "gap_is_direct": false, "least_direct_gap_eV": 3.45, "density_g_per_cm3": 5.96, "volume_Å3_per_atom": 15.19, "magnetic_order": "none", "formation_energy_with_spin_orbit_eV_per_atom": -1.844, "band_gap_with_spin_orbit_eV": 3.38, "least_direct_gap_with_spin_orbit_eV": 3.45, "dimensions_of_bonding": 3, "is_polar": false, "nearest_neighbours_Å": {"As–O": 1.66, "Cd–O": 2.22, "Ra–O": 2.74}, "neighbours": {"Ra": "9 O at 2.74 to 3.12 Å [1 more O at 3.52 Å]", "Cd": "6 O at 2.22 to 2.55 Å [CdO₆ octahedron, uneven bonds, angles 77 to 106°]", "As1 and As2": "4 O at 1.66 to 1.77 Å [AsO₄ tetrahedron, angles 102 to 116°]", "O1": "1 As at 1.70 Å, 2 Cd at 2.33 and 2.50 Å and 1 Ra at 3.05 Å", "O2": "1 As at 1.68 Å, 1 Cd at 2.25 Å (As–O–Cd 122°) and 2 Ra at 2.77 and 3.03 Å", "O3": "1 As at 1.66 Å, 1 Cd at 2.55 Å (As–O–Cd 123°) and 1 Ra at 2.90 Å", "O4": "2 As at 1.76 and 1.77 Å (126° apart)", "O5": "1 As at 1.66 Å and 3 Ra (1 at 2.74, 1 at 3.02 and 1 at 3.12 Å)", "O6 and O7": "1 As at 1.67 to 1.68 Å, 1 Cd at 2.22 to 2.25 Å (As–O–Cd 120 to 122°) and 1 Ra at 2.83 to 2.99 Å"}, "shortest_distances_of_other_pairs_Å": {"Cd–Cd": 3.69, "Ra–Cd": 3.95}, "lowest_mixture_of_other_formulas": [{"formula": "Ra3(AsO4)2", "space_group": "R-3m", "share_of_atoms": 0.394, "formation_energy_eV_per_atom": -2.455, "structure_is_by_analogy": true}, {"formula": "Cd2As2O7", "space_group": "P-1", "share_of_atoms": 0.333, "formation_energy_eV_per_atom": -1.427, "structure_is_by_analogy": true}, {"formula": "CdAs2O6", "space_group": "P-31m", "share_of_atoms": 0.273, "formation_energy_eV_per_atom": -1.408, "structure_is_from": "the Materials Project"}], "energy_above_that_mixture_meV_per_atom": -20}, "structure": {"cell": {"a": 5.844, "b": 7.374, "c": 7.925, "alpha": 100.29, "beta": 90.44, "gamma": 95.71}, "sites": [["Ra", "2i", 0.2121, 0.2709, 0.4282], ["Cd", "2i", 0.1953, 0.158, 0.8976], ["As", "2i", 0.2861, 0.6672, 0.9045], ["As", "2i", 0.3019, 0.7724, 0.3072], ["O", "2i", 0.0889, 0.8205, 0.8977], ["O", "2i", 0.0765, 0.8983, 0.3132], ["O", "2i", 0.2211, 0.4607, 0.7825], ["O", "2i", 0.2759, 0.6116, 0.1133], ["O", "2i", 0.2856, 0.6482, 0.4633], ["O", "2i", 0.4461, 0.0968, 0.6861], ["O", "2i", 0.4487, 0.231, 0.1158]], "relaxed_in": "r²SCAN", "before_relaxation": {"source": "a guess, made by putting other elements into another crystal's structure, with its cell estimated from like compounds, by learned potentials and a fit to DFT's volumes", "space_group": "P-1", "cell": {"a": 5.861, "b": 7.392, "c": 7.848, "alpha": 100.5, "beta": 90.74, "gamma": 97.27}, "sites": [["Ra", "2i", 0.1968, 0.2768, 0.4222], ["Cd", "2i", 0.1844, 0.1679, 0.8954], ["As", "2i", 0.2903, 0.6691, 0.9065], ["As", "2i", 0.3204, 0.78, 0.3156], ["O", "2i", 0.0944, 0.8197, 0.8998], ["O", "2i", 0.094, 0.9007, 0.3198], ["O", "2i", 0.2119, 0.4602, 0.7841], ["O", "2i", 0.2874, 0.6158, 0.1185], ["O", "2i", 0.3018, 0.6527, 0.4718], ["O", "2i", 0.4221, 0.0904, 0.6788], ["O", "2i", 0.4414, 0.2307, 0.1168]]}}, "notes_on_the_results": {"notes": ["Through its 9 O, Ra shares a face with 1 Cd, edges with 3 Ra, 2 Cd and 2 As, and corners with 2 Ra and 5 As. Through its 6 O, Cd shares a face with 1 Ra, edges with 2 Ra and 1 Cd, and corners with 6 As. Through its 4 O, As1 shares corners with 3 Ra, 4 Cd and 1 As (As–O–As 126°). Through its 4 O, As2 shares edges with 2 Ra, and corners with 2 Ra, 2 Cd and 1 As (As–O–As 126°).", "The Cd₂As₂O₇ in the mixture lies 7 meV per atom below a measured form, which is in space group C2/m (COD 2200093).", "The relaxed crystal is itself among the listed phases, one built by analogy with a form of BaCdAs₂O₇.", "No moments survive from a start with parallel spins.", "The band gap is indirect, from a point near k = (−0.03, 0.34, 0.27) to Γ. The least direct gap lies at Γ. Here k is in the reciprocal axes of the conventional cell."]}, "run_times": {"relaxation_and_ground_state": ["The learned potential PET-MAD, first guess at the structure, which DFT may not use (22 atoms): 19 s on 4 vCPUs (AMD EPYC).", "r²SCAN single point, 2 runs (22 atoms): 29 s (120 k-points) and 45 s (36 k-points, spin-polarised) on 16 vCPUs (Intel Xeon).", "r²SCAN single point (22 atoms, 24 k-points): 12 s on 4 vCPUs (AMD EPYC).", "r²SCAN relaxation (22 atoms, 36 k-points, 13 steps): 2.5 min on 16 vCPUs (Intel Xeon).", "r²SCAN single point with band energies, 3 runs (22 atoms, 30 k-points): from 12 s (bands at 15 k-points) to 38 s (bands at 131 k-points) on 16 vCPUs (Intel Xeon), summing to 67 s.", "r²SCAN+SOC single point with band energies (22 atoms, 24 k-points, bands at 12 k-points): 1.9 min on 16 vCPUs (Intel Xeon).", "Together these used 1.8 vCPU-hours."]}}